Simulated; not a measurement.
{"formula": "SrCoTaO5", "space_group": "C2/c", "property": "electric field gradients and quadrupole couplings", "method": {"name": "r²SCAN+U (U = 2.3 eV on Co)", "program": "dft", "known_error": "In our tests on 74 crystals, none a known magnet or with a U, 83 quadrupole couplings lay typically 10% from the measured ones, but small ones can be far off, and in four salts with nearly degenerate d orbitals Fe's Mössbauer splittings were mostly 1.6 to 3 times too large."}, "notes": ["The gradients are for atoms at rest. Vzz is the tensor's principal value of largest size. A coupling is the size of eQVzz/h, for the isotope's tabulated quadrupole moment Q (Stone, IAEA, INDC(NDS)-0833, 2021). A site's number counts its element's sites in the structure's order.", "Spin–orbit coupling is left out, which can move the gradients at and beside Ta. In our tests it moved some heavy elements' by next to nothing, and Bi's in Bi₂Se₃ by over half.", "The gradients are those of the magnetic state, whose order, uneven filling of the orbitals or slight distortion can give a site a gradient or an asymmetry that the structure's symmetry forbids. Where it makes a site's atoms differ, the largest is given. An NQR line leaves out the hyperfine field of that order, which would split it.", "The remaining notes are on the crystal's structure and ground state.", "In our tests on oxides, the gap in r²SCAN with a U missed measured ones by 0.5 eV on average, and was about as often too wide as too narrow.", "r²SCAN+U can choose the wrong magnetic order, or give one to a crystal that really has none."], "caution": "Some of these results are doubtful; see the notes after them.", "values": {"sites": {"Sr": {"Vzz_1e21_V_per_m2": 11.1, "asymmetry": 0.1, "isotope": "87Sr", "quadrupole_coupling_size_MHz": 81.7, "highest_NQR_line_MHz": 13.6}, "Co": {"Vzz_1e21_V_per_m2": -14.8, "asymmetry": 0.36, "Vzz_axis": "at 61° to its shortest bond (to O)", "isotope": "59Co", "quadrupole_coupling_size_MHz": 150, "highest_NQR_line_MHz": 31.8}, "Ta": {"Vzz_1e21_V_per_m2": -10.7, "asymmetry": 0.35, "isotope": "181Ta", "quadrupole_coupling_size_MHz": 824, "highest_NQR_line_MHz": 174}, "O1": {"Vzz_1e21_V_per_m2": -1.18, "asymmetry": 0.9, "isotope": "17O", "quadrupole_coupling_size_MHz": 0.733, "highest_NQR_line_MHz": 0.197}, "O2": {"Vzz_1e21_V_per_m2": 3.92, "asymmetry": 0.44, "isotope": "17O", "quadrupole_coupling_size_MHz": 2.43, "highest_NQR_line_MHz": 0.703}, "O3": {"Vzz_1e21_V_per_m2": 3.92, "asymmetry": 0.57, "isotope": "17O", "quadrupole_coupling_size_MHz": 2.43, "highest_NQR_line_MHz": 0.69}}}, "structure": {"cell": {"a": 6.72, "b": 9.374, "c": 7.455, "beta": 112.1}, "sites": [["Sr", "4e", 0, 0.3294, 0.25], ["Co", "4e", 0, 0.6808, 0.25], ["Ta", "4a", 0, 0, 0], ["O", "4e", 0, 0.0636, 0.25], ["O", "8f", 0.09, 0.1974, 0.5977], ["O", "8f", 0.1918, 0.4459, 0.9189]], "relaxed_in": "r²SCAN+U (U = 2.3 eV on Co)", "starting_structure": "a calculated one from the Alexandria database"}, "ground_state": {"method": "r²SCAN+U", "program": "dft", "energy_above_hull_meV_per_atom": 70, "magnetic_order": "antiferromagnetic"}, "notes_on_the_results": {"notes": ["By Löwdin's projections, Co's d orbitals hold 6.92 electrons, and dxy + dx²−y² − (dxz + dyz)/2 − dz² is −0.63, with z along the axis of Vzz. These counts move charge from anions to cations, so they compare only between sites with like neighbours, and to about 0.03 electron. A positive imbalance makes Vzz more positive, but uneven p orbitals, which aren't counted, often outweigh it.", "Where the asymmetry is near 1, Vzz's sign and axis say little.", "The remaining notes are on the crystal's structure and ground state.", "The electrons with a U may settle in several states, and this is the lowest that a search found in this cell."]}, "run_times": {"this_property": ["r²SCAN+U single point with electric field gradients (32 atoms, 96 k-points, spin-polarised): 43 s on 16 vCPUs (AMD EPYC).", "r²SCAN+U single point (32 atoms, 96 k-points, spin-polarised): 57 s on 16 vCPUs (AMD EPYC).", "Together these used 27 vCPU-minutes."]}}